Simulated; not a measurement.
{"formula": "Tl2CuCrS4", "space_group": "Fddd", "property": "band gap", "method": {"name": "HSE06, without phonons or spin–orbit coupling", "program": "The DFT code, with its own PAW data", "known_error": "In our tests on 44 magnetic insulators of 3d metals, HSE06 missed the measured gap, mostly an edge of absorption, by 0.7 eV on average, and was usually too wide."}, "notes": ["Spin–orbit coupling, which is left out, may narrow or close this gap.", "In our tests on 202 insulators with thallium, it took 0.15 eV off the gap in the median, and up to 1.0.", "HSE06 can open a false gap in a magnetic chalcogenide, pnictide or intermetallic compound of V, Cr, Fe, Co or Ni that is really a metal, or make a real gap far too wide: in one of our tests three times the measured one.", "HSE06 with spin–orbit coupling isn't set up here for magnets.", "The remaining notes are on the crystal's structure and ground state.", "Without a U, r²SCAN can turn an insulating sulfide or selenide with moments into a metal, as r²SCAN did GaV₄S₈ in our tests, though most such metals had no gap in HSE06 either.", "r²SCAN can give a metal moments that are too large, or that the real one lacks, and can choose the wrong order."], "caution": "The crystal's structure or ground state is in some doubt; see the notes after the results.", "structure": {"origin_choice": 2, "cell": {"a": 5.41, "b": 13.218, "c": 21.678}, "sites": [["Tl", "16g", 0.125, 0.125, 0.4453], ["Cu", "8a", 0.125, 0.125, 0.125], ["Cr", "8b", 0.125, 0.125, 0.625], ["S", "32h", 0.1018, 0.281, 0.9318]], "relaxed_in": "r²SCAN", "starting_structure": "a calculated one from the Alexandria database"}, "values": {"band_gap_eV": 0.65, "gap_type": null, "least_direct_gap_eV": null, "band_gap_with_spin_orbit_eV": null}, "ground_state": {"method": "r²SCAN", "program": "dft", "energy_above_hull_meV_per_atom": 57, "band_gap_eV": 0.0, "band_gap_with_spin_orbit_eV": 0.0, "magnetic_order": "ferromagnetic", "kind_of_order_is_decided_in_this_method": false}, "notes_on_the_results": {"notes": ["By itself the majority spin has a gap of 0.65 eV, and the minority spin one of 2.51.", "The band edges were sought over the whole zone, but the least direct gap wasn't.", "HSE06's state is the lowest that the DFT code found in a search among other orbitals, spin states and valences, in the ground state's cell and magnetic order.", "It lies 8.1 meV per atom below the state that HSE06 reaches without a search, which has no gap.", "The search can miss a lower state, and doesn't try orders of the charges or orbitals that need a larger cell.", "The gap is from a k-mesh of 48 points, and changes by under 1% on one of 144.", "The structure was relaxed as a metal's, since r²SCAN leaves it no gap.", "The remaining notes are on the crystal's structure and ground state.", "The magnetic order is undecided, since the lowest states are too close to rank with confidence."]}, "run_times": {"this_property": ["HSE06 single point (16 atoms, 48 k-points, spin-polarised): 43 s on 16 vCPUs (Intel Xeon).", "HSE06 search for a lower state of the electrons (16 atoms, 48 k-points, spin-polarised): 13 min on 16 vCPUs (Intel Xeon).", "HSE06 single point with a search for the band edges (16 atoms, 48 k-points, spin-polarised): 56 s on 16 vCPUs (Intel Xeon).", "HSE06 single point with a search for the band edges, on a denser k-mesh (16 atoms, 144 k-points, spin-polarised): 2.9 min on 16 vCPUs (Intel Xeon).", "Together these used 4.8 vCPU-hours."]}}